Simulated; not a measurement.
{"formula": "Ba2Pt6SnSi", "space_group": "C2/m", "property": "relaxed structure and formation energy", "method": {"name": "r²SCAN", "program": "our DFT code", "known_error": "On alloys and other crystals with few anions or none in our tests, it missed measured formation enthalpies by 0.05 eV per atom and volumes by 1.5% on average. Its competing phases and elements may have used any of our builds. Put on one zero, their energies agreed within 0.13 meV per atom in nine of ten, but about one magnetic run in fifty ended in another state."}, "notes": ["A learned potential took the relaxation's first steps, and DFT finished it. No distortion of lower symmetry was looked for, except any that an order of spins or orbitals brings, so the crystal may be unstable against one.", "The values with spin–orbit coupling rest on a further run, with no atom moved. All the others leave it out. In our tests on six compounds, our DFT code and VASP differed by 0.01 eV per atom on average in the coupling's effect on the formation energy.", "The hull is built from a list of measured and predicted phases of these elements, in the same method. Most of those were relaxed by a learned potential and then loosely by DFT, which in a few left the potential's cell as it was.", "In our tests the cohesive energies of 22 transition metals missed by 0.4 eV per atom on average, and a compound carries its elements' errors in proportion.", "The states at the Fermi level are averaged over about 0.1 eV.", "A label such as Pt1 counts that element's sites, in the structure's order.", "The formation energy is relative to bcc Ba, fcc Pt, grey Sn and diamond Si.", "Our list of phases has no other structure of this formula, so none was compared.", "r²SCAN puts grey tin, the reference for Sn, about 0.1 eV per atom too far below white tin, the metal (against the real difference in Mehl et al., arXiv:2010.07168). So a metal's formation energy can be about 0.1 eV too high for each Sn atom, as our fit to measured intermetallics also finds, with a wide scatter. That changes its energy above the hull only where elemental Sn is a competing phase."], "structure": {"cell": {"a": 12.2, "b": 5.699, "c": 8.31, "beta": 128.84}, "sites": [["Ba", "4i", 0.252, 0, 0.8132], ["Pt", "4i", 0.2547, 0, 0.3706], ["Pt", "8j", 0.0368, 0.2497, 0.3031], ["Sn", "2a", 0, 0, 0], ["Si", "2d", 0, 0.5, 0.5]], "relaxed_in": "r²SCAN", "before_relaxation": {"source": "a calculated one from the Alexandria database", "space_group": "C2/m", "cell": {"a": 12.268, "b": 5.766, "c": 8.339, "beta": 128.55}, "sites": [["Ba", "4i", 0.254, 0, 0.8133], ["Pt", "4i", 0.2544, 0, 0.3726], ["Pt", "8j", 0.036, 0.249, 0.3036], ["Sn", "2a", 0, 0, 0], ["Si", "2d", 0, 0.5, 0.5]]}}, "values": {"formation_energy_eV_per_atom": -0.806, "energy_above_hull_meV_per_atom": 36, "cohesive_energy_eV_per_atom": 5.41, "band_gap_eV": 0.0, "states_at_fermi_level_per_eV_per_atom": 0.26, "unenhanced_sommerfeld_coefficient_mJ_per_K2_per_mol_of_atoms": 0.62, "density_g_per_cm3": 11.75, "volume_Å3_per_atom": 22.5, "magnetic_order": "none", "formation_energy_with_spin_orbit_eV_per_atom": -0.76, "band_gap_with_spin_orbit_eV": 0.0, "states_at_fermi_level_with_spin_orbit_per_eV_per_atom": 0.27, "dimensions_of_bonding": 3, "is_polar": false, "nearest_neighbours_Å": {"Pt–Si": 2.42, "Pt–Sn": 2.67, "Ba–Pt": 3.21}, "neighbours": {"Ba": "11 Pt at 3.21 to 3.70 Å and 2 Sn at 3.71 Å [1 more Sn at 4.22 Å]", "Pt1": "1 Si at 2.47 Å, 1 Sn at 2.67 Å, 4 Pt (2 at 2.68 and 2 at 2.74 Å) and 3 Ba (2 at 3.21 and 1 at 3.70 Å) [2 more Pt at 3.61 Å]", "Pt2": "1 Si at 2.42 Å, 1 Sn at 2.67 Å, 4 Pt (1 at 2.68, 1 at 2.74 and 2 at 2.85 Å) and 4 Ba (1 at 3.33, 1 at 3.57 and 2 at 3.60 Å)", "Sn": "6 Pt at 2.67 Å and 4 Ba at 3.71 Å [2 more Ba at 4.22 Å]", "Si": "6 Pt (4 at 2.42 and 2 at 2.47 Å)"}, "shortest_distances_of_other_pairs_Å": {"Ba–Si": 3.78}, "lowest_mixture_of_other_formulas": [{"formula": "Ba2Pt4Si", "space_group": "I-4m2", "share_of_atoms": 0.35, "formation_energy_eV_per_atom": -0.989, "structure_is_from": "our own calculations"}, {"formula": "BaPt2", "space_group": "Fd-3m", "share_of_atoms": 0.3, "formation_energy_eV_per_atom": -0.863, "structure_is_from": "the Materials Project"}, {"formula": "PtSn", "space_group": "P6_3/mmc", "share_of_atoms": 0.2, "formation_energy_eV_per_atom": -0.607, "structure_is_from": "the Materials Project"}, {"formula": "Pt2Si", "space_group": "I4/mmm", "share_of_atoms": 0.15, "formation_energy_eV_per_atom": -0.769, "structure_is_from": "the Materials Project"}], "energy_above_that_mixture_meV_per_atom": 36}, "notes_on_the_results": {"notes": ["No lower state came from starting with parallel spins.", "Its electrons could fill whole bands, but these overlap the next by at least 1.21 eV."]}, "run_times": {"relaxation_and_ground_state": ["The learned potential PET-MAD, first guess at the structure, which DFT may not use (10 atoms): 12 s on 4 vCPUs (AMD EPYC).", "Our DFT code, r²SCAN single point, 2 runs (10 atoms): 15 s (144 k-points, light settings) and 20 s (45 k-points, spin-polarised) on 4 vCPUs (AMD EPYC).", "Our DFT code, r²SCAN single point, 3 runs (10 atoms): from 9 s (144 k-points, spin-polarised, light settings) to 19 s (400 k-points) on 16 vCPUs, summing to 37 s.", "Our DFT code, r²SCAN relaxation (10 atoms, 180 k-points, 6 steps): 18 s on 16 vCPUs (AMD EPYC).", "Our DFT code, r²SCAN single point with band energies (10 atoms, 200 k-points, bands at 300 k-points): 28 s on 16 vCPUs (AMD EPYC).", "Our DFT code, r²SCAN single point with density of states (10 atoms, 75 k-points, 600-point k-mesh for the density of states): 13 s on 16 vCPUs (AMD EPYC).", "Our DFT code, r²SCAN+SOC single point with density of states (10 atoms, 75 k-points, 600-point k-mesh for the density of states): 31 s on 16 vCPUs (AMD EPYC).", "Together these used 37 vCPU-minutes."]}}